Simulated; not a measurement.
{"step": "CH3NH* → CH3* + NH*", "face": "Ru(10-11)", "about": "Part of a network of reactions for the thermal atomic layer deposition of Ru on itself. The slab was cut from the crystal at rev-vdW-DF2's lattice (a = 2.711, c = 4.276 Å), and is 6.5 Å thick, with its lowest 50% of atoms held. In rev-vdW-DF2 its surface energy is 10% above that of the lowest face that was tried, (0001). In rev-vdW-DF2's tests of this slab with Cl, CO and an adatom, a finer k-mesh than the energies' moved an energy of adsorption by up to 0.02 eV (1.0%), a wider cell (where the site was the same) by 0.008 eV (0.4%), and more held layers by 0.09 eV (4.8%), where the percentages are of those energies' mean size.", "method": "Plane-wave PAW DFT in our DFT code. rev-vdW-DF2 made the structures and vibrations, from starts that learned potentials proposed, and r²SCAN+rVV10, optB88-vdW and RPBE are single points on those structures. optB88-vdW is close kin to rev-vdW-DF2, so their agreement shows little, and RPBE has no dispersion, so it binds large fragments too weakly. A star marks what is adsorbed. Each fragment is alone in its cell on a clean face, where a film that grows is crowded and rough. Energies are electronic, with no zero-point energy unless they say so. The slab is Ru56, with its lowest 28 atoms held, in a cell of 0.93 nm² by 22.5 Å, with a dipole correction. Its k-mesh is 2×2 shifted for structures and 3×3 for energies, which are extrapolated from a Gaussian smearing of 0.2 eV. Each energy had a search for lower electronic states. rev-vdW-DF2's also tested for a magnet, and the other methods have spin only where it found one. Wavenumbers are with the slab held still, so by the reduced mass the stretch of a bond to one of its atoms is too low, by up to about half where that atom is much the lighter. Reactants and products are each at their lowest found, and apart, from runs that aren't among those timed here. Atoms count as bonded within 1.22 times the sum of their covalent radii plus 0.1 Å, and hollows of different stacking aren't told apart.", "search": "The learned potential PET-MAD began 18 scans and 40 guesses with the bonds half made, and refined the lowest, which it also tried at 24 other places. Another learned potential climbed from 32 copies of the lowest tops. DFT tried 4 of the lowest paths, and a lower one may exist. Moves between sites and conformers are taken to be faster than the step. One calculator jumped between all these structures, which is the likely cause of any warning on its trajectory's energy.", "known_errors": ["Against 15 barriers of small molecules on Ru, Rh, Ir and NiAl, derived from measurements (three are those of functionals that match molecular beams, one of them RPBE), the mean absolute error was 0.41 eV (46% of the mean size) in rev-vdW-DF2, 0.50 (55%) in r²SCAN+rVV10, 0.35 (39%) in optB88-vdW and 0.16 (18%) in RPBE. On average rev-vdW-DF2 put the 7 from the gas 0.56 eV (77%) too low, the 5 splittings on the surface 0.29 eV (31%) too low and the 3 recombinations 0.28 eV (22%) too high. In rev-vdW-DF2, 29 differences between them of over 0.2 eV (0.87 on average) were 58% off, and 86% had the right sign. So rev-vdW-DF2 missed our pass mark (0.2 eV and 25%, with differences under 50% off and 85% right in sign). RPBE met it. Trends between faces are barely tested. No measured case had a halogen, a precursor or a large ligand, or was on Mo or a silicide.", "A random 162 steps were searched again on PET-MAD alone, about three times as hard and from another seed. In rev-vdW-DF2 its top was over 0.1 eV lower (about 14% of a typical barrier) in 24, and that much higher in 11. Only 10 of the lower ones were converged saddles that lead to the products, and those were at most 0.5 eV lower.", "As a test of the program alone, VASP made r²SCAN+rVV10 single points on the same structures for 1099 steps of smaller fragments without spin. Its barriers differed from our DFT code's by a mean 0.004 eV (0.6% of their mean size), and by at most 0.03."], "outcome": "The top is a saddle that was converged on DFT's forces, with a negative curvature along its mode. DFT relaxations from its two sides gave the structures before and after it. Those could stop at 0.05 eV/Å, so either may be a shelf and no true minimum.", "top_above_the_reactants_eV": {"rev-vdW-DF2": 1.21, "r²SCAN+rVV10": 1.25, "optB88-vdW": 1.28, "RPBE": 1.32, "range": "0.11 eV, 9% of their mean size (0.07 eV without RPBE)"}, "reaction_energy_eV": {"rev-vdW-DF2": -1.0, "r²SCAN+rVV10": -1.17, "optB88-vdW": -0.83, "RPBE": -0.69, "range": "0.48 eV, 52% of their mean size (0.34 eV without RPBE)", "signs": "agree"}, "rates": {"about": "By transition-state theory, at kT/h over the highest in free energy of the top and the two sides, with no tunnelling, diffusion or count of equivalent paths. Where two fragments meet, a constant is per site, and is to be multiplied by both coverages. The adsorbate's atoms vibrate harmonically on a rigid slab, with imaginary modes and those under 50 cm⁻¹ raised to that, which understates the entropy of what is loosely bound.", "°C": [200, 300, 400], "forward": {"rev-vdW-DF2_zero_point_change_to_the_top_eV": -0.12, "rev-vdW-DF2_prefactor_over_the_top_at_300_°C_per_s": "8.8e+12", "log10_rate_constant_per_s": {"rev-vdW-DF2": [1.2, 3.4, 4.9], "r²SCAN+rVV10": [0.8, 3.0, 4.6], "optB88-vdW": [0.5, 2.8, 4.4], "RPBE": [0.1, 2.5, 4.1], "range": [1.1, 0.9, 0.8], "range_without_RPBE": [0.7, 0.6, 0.5]}}, "backward": {"rev-vdW-DF2_zero_point_change_to_the_top_eV": 0.06, "rev-vdW-DF2_prefactor_over_the_top_at_300_°C_per_s": "1.8e+13", "log10_rate_constant_per_s": {"rev-vdW-DF2": [-11.0, -6.7, -3.7], "r²SCAN+rVV10": [-13.2, -8.6, -5.3], "optB88-vdW": [-9.9, -5.8, -3.0], "RPBE": [-8.8, -4.9, -2.2], "range": [4.4, 3.7, 3.1], "range_without_RPBE": [3.3, 2.8, 2.3]}}}, "in_rev-vdW-DF2": {"apart": {"CH3NH*": "N to 2 Ru", "CH3*": "C to 3 Ru", "NH*": "N to 4 Ru"}, "along_the_path": {"before": {"eV_against_the_top_on_the_structures_mesh": -1.17, "parting_C1–N5_Å": 1.47, "bonded": "N to 2 Ru"}, "top": {"eV_against_the_top_on_the_structures_mesh": 0.0, "parting_C1–N5_Å": 1.94, "bonded": "C to 1 Ru; N to 3 Ru"}, "after": {"eV_against_the_top_on_the_structures_mesh": -1.83, "parting_C1–N5_Å": 2.98, "bonded": "C to 2 Ru; H to 1 Ru; N to 3 Ru"}}, "at_the_top": {"bonds_to_the_slab_Å": {"C1–Ru(s)": [2.36], "N5–Ru(s)": [2.02, 2.06, 2.17]}, "own_bonds_Å": {"C1–H2": 1.09, "C1–H3": 1.11, "C1–H4": 1.09, "N5–H6": 1.02}, "bader_charge_e": -0.46, "bader_charges_e": {"C1": -0.07, "H2": 0.05, "H3": 0.06, "H4": 0.05, "N5": -0.94, "H6": 0.4}, "work_function_eV": {"clean": 5.2, "with_it": 4.43}, "d_band_centre_of_the_bonded_atoms_when_clean_eV": -1.38, "largest_move_of_a_slab_atom_Å": 0.1, "wavenumbers_cm-1": "575i 94 215 228 259 378 435 569 740 819 1030 1135 1346 1388 2834 3041 3127 3367", "structure_Å": "C1 0.00 0.00 2.45; H2 0.56 0.74 3.02; H3 0.67 -0.82 2.13; H4 -0.90 -0.39 2.93; N5 -0.84 1.35 1.34; H6 -1.31 1.68 2.19; Ru(s) 0.09 -0.16 0.09; Ru(s) -2.14 1.23 -0.26; Ru(s) 0.07 2.62 0.05"}}, "run_times": ["a search for a fragment's poses with the learned potential PET-MAD (62 atoms): 133 s on 16 vCPUs (AMD EPYC).", "a search for a step's saddles with the learned potential PET-MAD (62 atoms): 717 s on 16 vCPUs (AMD EPYC).", "rev-vdW-DF2 search for a saddle and its ends in our DFT code, with the learned potential PET-MAD choosing the steps, 2 runs (62 atoms): 384 to 1,006 s each on 16 vCPUs (AMD EPYC, Intel Xeon).", "rev-vdW-DF2 relaxation of a slab in our DFT code (56 atoms): 27 s on 16 vCPUs (AMD EPYC).", "rev-vdW-DF2 single point on a slab in our DFT code, with a search for lower electronic states, 3 runs (56 to 62 atoms): 19 to 491 s each on 16 vCPUs (AMD EPYC, Intel Xeon).", "r²SCAN+rVV10 single point on a slab in our DFT code, with a search for lower electronic states, 2 runs (56 to 62 atoms): 134 to 137 s each on 16 vCPUs (AMD EPYC).", "optB88-vdW single point on a slab in our DFT code, with a search for lower electronic states, 2 runs (56 to 62 atoms): 39 to 45 s each on 16 vCPUs (AMD EPYC).", "RPBE single point on a slab in our DFT code, with a search for lower electronic states, 2 runs (56 to 62 atoms): 65 to 66 s each on 16 vCPUs (Intel Xeon).", "searches for saddles and their ends with a learned potential, and not DFT (62 atoms): 13 s on one shared H100.", "rev-vdW-DF2 force constants of an adsorbate by finite differences in our DFT code (62 atoms): 448 s on 16 vCPUs (AMD EPYC)."]}